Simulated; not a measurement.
{"material": "TiPt₈ on GaN(0001)", "family": "contacts to nitride semiconductors", "design": {"semiconductor": "GaN", "face": "(0001)", "contact": "TiPt8"}, "name": "TiPt₈ on GaN(0001)", "semiconductor": "GaN", "semiconductor_face": "(0001)", "contact": "TiPt8", "contact_structure": "relaxed from COD 1522696", "contact_space_group": "I4/mmm", "spin": "none, so any magnetic order is left out", "terminating_element": null, "segregated_element": null, "method": "Periodic cells of alternating semiconductor and contact, each with two interfaces and its own orientation of the contact, which takes the strain. The learned potential PET-MAD chose each cell's endings and arrangement. Our DFT code then relaxed all but the semiconductor's middle in r²SCAN (PAW, 480 eV). A barrier joins r²SCAN's Fermi level to the bulk's HSE06 band edges through the electrostatic potential in that middle, with spin–orbit coupling in the valence edge. It is the named face's, and the interface energy is the mean of that face's and the opposite one's. The interface energy is against the bulk semiconductor and the strained contact, whose strain energy is the learned potential's, at the chemical potentials given, which are in the middle of any range that is left free, and against the pure element for any added atoms. That with no reservoir has each cell at the potentials that favour it least, of those that the two crystals allow. A relaxation has settled once its forces are under 0.12 eV/Å and the next step promises under 0.03 eV, or once they are under 0.35 eV/Å and two steps have gained under 0.03 eV.", "check_against_measurements": {"summary": "This method failed its comparison with measurements on such contacts. Against published electron barriers of 13 contacts on GaN and AlN, it was 1.16 eV off (root mean square), though studies of n-type and p-type layers differ by more than that among themselves. Within one study, the difference between two contacts was 1.00 eV off, which is worse than the 0.42 eV of predicting none. AlGaN₂, BN, most compounds and interface energies are unchecked. That comparison came before the search was made to favour stoichiometric faces, and a rerun of most of its cases was still worse than predicting none. The calculated gaps of GaN and AlN are 3.15 and 5.61 eV, against a measured 3.43 (Liu et al., MRS Proceedings) and 6.02 (Physical Review B 82, 075208, 2010). So these values are this method's, and aren't known to be a real contact's.", "properties": {}}, "notes": ["with one cell, the barrier is that of the arrangement found, and another search could give a different one", "on this polar face the barrier is rough, as the potential's slope in the semiconductor's middle is followed in a straight line to the face", "every interface is clean and at 0 K; the search lets the outer 3 to 4 Å of each crystal mix, which for a reactive metal can take up most or all of the contact, as that may be only 11 Å thick", "the search is short and can miss the lowest arrangement, and the barriers have no image lowering or band bending", "the k-mesh is shifted to leave out the zone's centre, so states at a band's very edge aren't sampled; a negative barrier means that the Fermi level lies in the band, and its size is rough", "VASP supplied the band edges' small steps from the k-mesh to the true extrema, and the spin–orbit shift", "in choosing the cells, any more or less N than a stoichiometric face has was priced at whichever end of the semiconductor's range of chemical potentials favours it least", "the search could add or remove outer atoms, so the element that meets the contact needn't be the one that usually ends this face"], "electron_barrier_eV": 1.91, "hole_barrier_eV": 1.24, "hse06_band_gap_eV": 3.15, "interface_energy_J_per_m2": 0.68, "interface_energy_with_no_reservoir_J_per_m2": 1.19, "values_are": "means over the cells", "cells_without_a_result": 0, "barrier_standard_error_eV": 0.27, "barrier_standard_error_is": "from the 0.27 eV by which such a contact's cells usually scatter", "chemical_potentials_against_the_elements_eV": {"Ga": -0.65, "N": -0.65, "Ti": -2.2, "Pt": -0.28}, "cells": [{"contact_face": "(110)", "contact_strains_percent": [4.0, -2.2], "area_angstrom2": 70.4, "formula": "Ga71N64Pt72Ti9", "electron_barrier_eV": 1.91, "hole_barrier_eV": 1.24, "interface_energy_J_per_m2": 0.68, "rough_electron_barrier_at_the_opposite_face_eV": 0.8, "k_mesh": [4, 2, 1], "largest_force_eV_per_angstrom": 0.099, "relaxation_settled": true, "thickest_mixed_layer_angstrom": 0.0, "contact_atoms": 81, "contact_atoms_over_3.6_angstrom_from_the_semiconductors": 63, "structure_from_the_learned_potential": {"lattice_angstrom": [[-6.377, 0.0, 0.0], [3.188, -11.045, 0.0], [-1.565, -3.499, 40.424]], "species": ["Pt", "Ti", "Ti", "Ti", "Pt", "Pt", "Pt", "Pt", "Pt", "Pt", "Pt", "Pt", "Pt", "Pt", "Pt", "Pt", "Pt", "Pt", "Ga", "Ga", "Ga", "Ga", "Ga", "Ga", "Ga", "N", "N", "N", "N", "N", "N", "N", "N", "Ga", "Ga", "Ga", "Ga", "Ga", "Ga", "Ga", "Ga", "N", "N", "N", "N", "N", "N", "N", "N", "Ga", "Ga", "Ga", "Ga", "Ga", "Ga", "Ga", "Ga", "N", "N", "N", "N", "N", "N", "N", "N", "Ga", "Ga", "Ga", "Ga", "Ga", "Ga", "Ga", "Ga", "N", "N", "N", "N", "N", "N", "N", "N", "Ga", "Ga", "Ga", "Ga", "Ga", "Ga", "Ga", "Ga", "N", "N", "N", "N", "N", "N", "N", "N", "Ga", "Ga", "Ga", "Ga", "Ga", "Ga", "Ga", "Ga", "N", "N", "N", "N", "N", "N", "N", "N", "Ga", "Ga", "Ga", "Ga", "Ga", "Ga", "Ga", "Ga", "N", "N", "N", "N", "N", "N", "N", "N", "Ga", "Ga", "Ga", "Ga", "Ga", "Ga", "Ga", "Ga", "N", "N", "N", "N", "N", "N", "N", "N", "Ga", "Ga", "Ga", "Ga", "Ga", "Ga", "Ga", "Ga", "Pt", "Pt", "Pt", "Pt", "Pt", "Pt", "Pt", "Pt", "Pt", "Ti", "Ti", "Ti", "Pt", "Pt", "Pt", "Pt", "Pt", "Pt", "Pt", "Pt", "Pt", "Pt", "Pt", "Pt", "Pt", "Pt", "Pt", "Pt", "Pt", "Pt", "Pt", "Pt", "Pt", "Pt", "Pt", "Pt", "Ti", "Ti", "Ti", "Pt", "Pt", "Pt", "Pt", "Pt", "Pt", "Pt", "Pt", "Pt", "Pt", "Pt", "Pt", "Pt", "Pt", "Pt", "Pt", "Pt", "Pt", "Pt", "Pt", "Pt", "Pt", "Pt", "Pt"], "cartesian_positions_angstrom": [[0.17, -8.721, -13.775], [-2.255, -7.5, -13.765], [-4.36, -0.128, -13.757], [-3.344, -3.779, -13.68], [-1.993, -1.417, -13.699], [2.8, -9.948, -13.728], [1.729, -6.229, -13.692], [-0.925, -5.056, -13.644], [0.665, -2.509, -13.625], [0.787, -10.559, -11.814], [-1.68, -9.354, -11.829], [-0.222, -6.922, -11.689], [-2.822, -5.683, -11.68], [2.179, -8.169, -11.685], [-1.342, -3.183, -11.609], [1.107, -4.405, -11.601], [-3.874, -1.917, -11.558], [0.058, -0.705, -11.525], [0.063, -8.99, -10.099], [1.664, -6.346, -10.077], [-1.952, -1.145, -10.049], [-3.204, -3.778, -10.033], [-3.248, -9.7, -10.01], [0.488, -2.667, -9.903], [-1.506, -6.3, -9.835], [-0.001, -9.179, -8.171], [0.067, -3.577, -8.131], [-1.668, -0.944, -8.136], [1.624, -6.429, -8.131], [-3.199, -9.265, -8.127], [-3.169, -3.707, -8.085], [-4.828, -0.971, -8.07], [-1.563, -6.423, -7.998], [-0.085, -11.065, -7.519], [1.6, -8.293, -7.486], [-0.011, -0.084, -7.462], [0.068, -5.432, -7.472], [-1.572, -2.767, -7.456], [-1.601, -8.324, -7.464], [-4.723, -2.719, -7.364], [-3.188, -5.514, -7.402], [-1.599, -8.293, -5.526], [-3.183, -5.527, -5.486], [-4.761, -2.771, -5.447], [1.592, -8.278, -5.539], [0.016, -5.506, -5.53], [-1.588, -2.764, -5.513], [-0.008, -11.032, -5.542], [-0.025, -0.006, -5.509], [-3.198, -9.213, -4.868], [1.595, -6.446, -4.858], [0.007, -3.673, -4.85], [0.002, -9.211, -4.87], [-1.577, -6.448, -4.87], [-3.169, -3.683, -4.84], [-4.786, -0.905, -4.868], [-1.615, -0.914, -4.868], [-3.188, -9.204, -2.917], [1.594, -6.443, -2.917], [0.0, -3.682, -2.917], [0.0, -9.204, -2.917], [-1.594, -6.443, -2.917], [-3.188, -3.682, -2.917], [-4.783, -0.92, -2.917], [-1.594, -0.92, -2.917], [-1.594, -8.284, -2.277], [-3.188, -5.522, -2.277], [-4.783, -2.761, -2.277], [1.594, -8.284, -2.277], [0.0, -5.522, -2.277], [-1.594, -2.761, -2.277], [0.0, -11.045, -2.277], [0.0, 0.0, -2.277], [-1.594, -8.284, -0.32], [-3.188, -5.522, -0.32], [-4.783, -2.761, -0.32], [1.594, -8.284, -0.32], [0.0, -5.522, -0.32], [-1.594, -2.761, -0.32], [0.0, -11.045, -0.32], [0.0, 0.0, -0.32], [-3.188, -9.204, 0.32], [1.594, -6.443, 0.32], [0.0, -3.682, 0.32], [0.0, -9.204, 0.32], [-1.594, -6.443, 0.32], [-3.188, -3.682, 0.32], [-4.783, -0.92, 0.32], [-1.594, -0.92, 0.32], [-3.188, -9.204, 2.277], [1.594, -6.443, 2.277], [0.0, -3.682, 2.277], [0.0, -9.204, 2.277], [-1.594, -6.443, 2.277], [-3.188, -3.682, 2.277], [-4.783, -0.92, 2.277], [-1.594, -0.92, 2.277], [-1.594, -8.284, 2.917], [-3.188, -5.522, 2.917], [-4.783, -2.761, 2.917], [1.594, -8.284, 2.917], [0.0, -5.522, 2.917], [-1.594, -2.761, 2.917], [0.0, -11.045, 2.917], [0.0, 0.0, 2.917], [-1.592, -8.285, 4.87], [-3.187, -5.524, 4.87], [-4.786, -2.76, 4.869], [1.595, -8.285, 4.871], [0.002, -5.523, 4.869], [-1.597, -2.761, 4.871], [-0.004, -11.045, 4.869], [-0.002, -0.001, 4.871], [-3.186, -9.204, 5.508], [1.596, -6.444, 5.509], [-0.002, -3.682, 5.507], [0.002, -9.206, 5.512], [-1.591, -6.444, 5.506], [-3.194, -3.68, 5.506], [-4.784, -0.92, 5.512], [-1.599, -0.918, 5.509], [-1.586, -6.444, 7.458], [-3.202, -3.679, 7.457], [-3.183, -9.205, 7.46], [-0.008, -3.683, 7.46], [-1.608, -0.916, 7.461], [-4.789, -0.922, 7.466], [0.006, -9.207, 7.467], [1.599, -6.444, 7.464], [-3.178, -5.52, 8.085], [-1.606, -2.76, 8.084], [3.179, -11.047, 8.095], [-1.587, -8.284, 8.098], [1.602, -8.286, 8.101], [0.004, -5.521, 8.1], [-4.797, -2.76, 8.109], [-0.013, -11.044, 8.118], [-1.622, -2.758, 10.03], [-0.027, -0.004, 10.041], [-3.156, -5.514, 10.04], [-1.578, -8.288, 10.052], [1.621, -8.28, 10.06], [0.018, -5.529, 10.064], [-4.818, -2.766, 10.075], [-0.031, -11.039, 10.089], [1.646, -6.447, 10.706], [-3.195, -3.688, 10.712], [-1.602, -0.932, 10.715], [-3.147, -9.218, 10.732], [-1.564, -6.451, 10.748], [-0.047, -3.684, 10.758], [0.028, -9.195, 10.768], [-4.83, -0.921, 10.79], [-0.018, -1.794, 12.926], [-1.456, -4.263, 12.945], [-1.829, -10.389, 12.977], [-2.899, -6.707, 12.983], [2.028, -9.2, 12.993], [-0.45, -7.94, 12.988], [0.999, -5.534, 13.014], [-2.54, -0.579, 13.043], [-3.906, -3.024, 13.049], [2.578, -10.99, 14.871], [1.472, -7.33, 14.902], [0.453, -3.612, 14.904], [-1.929, -2.391, 14.919], [-2.474, -8.56, 14.926], [-0.91, -6.048, 14.932], [-3.522, -4.898, 14.937], [0.147, -9.738, 14.946], [-4.584, -1.199, 14.944], [2.028, -9.158, 16.822], [-0.093, -1.783, 16.825], [0.959, -5.466, 16.821], [-2.555, -0.552, 16.872], [-1.498, -4.217, 16.875], [-0.439, -7.903, 16.877], [-1.89, -10.386, 16.88], [-4.014, -3.032, 16.876], [-2.96, -6.712, 16.876], [0.091, -9.753, 18.873], [-2.038, -2.384, 18.882], [-0.978, -6.067, 18.874], [-4.542, -1.185, 18.877], [-3.482, -4.865, 18.876], [-2.418, -8.549, 18.877], [2.557, -10.992, 18.927], [0.427, -3.625, 18.926], [1.491, -7.309, 18.919], [-0.101, -1.785, 20.822], [0.96, -5.472, 20.813], [2.025, -9.149, 20.816], [-2.52, -0.531, 20.828], [-1.46, -4.22, 20.822], [-0.394, -7.9, 20.819], [-1.933, -10.4, 20.824], [-4.061, -3.038, 20.824], [-2.997, -6.721, 20.816], [2.557, -10.976, 22.72], [0.429, -3.64, 22.712], [1.492, -7.31, 22.713], [-2.035, -2.389, 22.763], [-0.976, -6.078, 22.769], [0.092, -9.737, 22.772], [-4.543, -1.183, 22.767], [-3.481, -4.88, 22.761], [-2.416, -8.539, 22.768], [-2.554, -0.534, 24.76], [-1.504, -4.251, 24.767], [-0.448, -7.89, 24.805], [-4.012, -3.05, 24.758], [-2.949, -6.716, 24.792], [-1.891, -10.355, 24.769], [-0.097, -1.793, 24.796], [0.957, -5.486, 24.828], [2.023, -9.118, 24.841]]}, "structure_relaxed_in_r2scan": {"lattice_angstrom": [[-6.377, 0.0, 0.0], [3.188, -11.045, 0.0], [-1.557, -3.505, 40.362]], "species": ["Pt", "Ti", "Ti", "Ti", "Pt", "Pt", "Pt", "Pt", "Pt", "Pt", "Pt", "Pt", "Pt", "Pt", "Pt", "Pt", "Pt", "Pt", "Ga", "Ga", "Ga", "Ga", "Ga", "Ga", "Ga", "N", "N", "N", "N", "N", "N", "N", "N", "Ga", "Ga", "Ga", "Ga", "Ga", "Ga", "Ga", "Ga", "N", "N", "N", "N", "N", "N", "N", "N", "Ga", "Ga", "Ga", "Ga", "Ga", "Ga", "Ga", "Ga", "N", "N", "N", "N", "N", "N", "N", "N", "Ga", "Ga", "Ga", "Ga", "Ga", "Ga", "Ga", "Ga", "N", "N", "N", "N", "N", "N", "N", "N", "Ga", "Ga", "Ga", "Ga", "Ga", "Ga", "Ga", "Ga", "N", "N", "N", "N", "N", "N", "N", "N", "Ga", "Ga", "Ga", "Ga", "Ga", "Ga", "Ga", "Ga", "N", "N", "N", "N", "N", "N", "N", "N", "Ga", "Ga", "Ga", "Ga", "Ga", "Ga", "Ga", "Ga", "N", "N", "N", "N", "N", "N", "N", "N", "Ga", "Ga", "Ga", "Ga", "Ga", "Ga", "Ga", "Ga", "N", "N", "N", "N", "N", "N", "N", "N", "Ga", "Ga", "Ga", "Ga", "Ga", "Ga", "Ga", "Ga", "Pt", "Pt", "Pt", "Pt", "Pt", "Pt", "Pt", "Pt", "Pt", "Ti", "Ti", "Ti", "Pt", "Pt", "Pt", "Pt", "Pt", "Pt", "Pt", "Pt", "Pt", "Pt", "Pt", "Pt", "Pt", "Pt", "Pt", "Pt", "Pt", "Pt", "Pt", "Pt", "Pt", "Pt", "Pt", "Pt", "Ti", "Ti", "Ti", "Pt", "Pt", "Pt", "Pt", "Pt", "Pt", "Pt", "Pt", "Pt", "Pt", "Pt", "Pt", "Pt", "Pt", "Pt", "Pt", "Pt", "Pt", "Pt", "Pt", "Pt", "Pt", "Pt", "Pt"], "cartesian_positions_angstrom": [[0.171, -8.732, -13.754], [-2.254, -7.497, -13.768], [-4.359, -0.131, -13.734], [-3.337, -3.779, -13.706], [-1.995, -1.429, -13.675], [2.795, -9.948, -13.705], [1.728, -6.213, -13.688], [-0.925, -5.055, -13.647], [0.676, -2.499, -13.612], [0.812, -10.548, -11.794], [-1.681, -9.331, -11.826], [-0.22, -6.912, -11.697], [-2.834, -5.686, -11.693], [2.178, -8.151, -11.696], [-1.343, -3.184, -11.624], [1.099, -4.418, -11.609], [-3.856, -1.92, -11.561], [0.068, -0.721, -11.522], [0.052, -8.979, -10.107], [1.658, -6.352, -10.072], [-1.94, -1.132, -10.045], [-3.201, -3.782, -10.049], [-3.263, -9.706, -10.034], [0.474, -2.702, -9.924], [-1.508, -6.3, -9.848], [-0.003, -9.176, -8.169], [0.067, -3.578, -8.119], [-1.677, -0.949, -8.122], [1.628, -6.43, -8.124], [-3.204, -9.269, -8.132], [-3.167, -3.711, -8.097], [-4.828, -0.965, -8.042], [-1.564, -6.424, -7.999], [-0.088, -11.061, -7.522], [1.6, -8.296, -7.493], [-0.017, -0.085, -7.47], [0.069, -5.437, -7.48], [-1.575, -2.77, -7.458], [-1.606, -8.327, -7.477], [-4.72, -2.721, -7.375], [-3.186, -5.514, -7.408], [-1.602, -8.291, -5.528], [-3.183, -5.525, -5.484], [-4.76, -2.771, -5.445], [1.591, -8.277, -5.537], [0.015, -5.505, -5.528], [-1.589, -2.764, -5.508], [-0.009, -11.03, -5.531], [-0.028, -0.005, -5.504], [-3.2, -9.213, -4.874], [1.594, -6.445, -4.865], [0.008, -3.672, -4.856], [-0.0, -9.209, -4.876], [-1.578, -6.447, -4.877], [-3.171, -3.682, -4.844], [-4.789, -0.906, -4.876], [-1.616, -0.913, -4.872], [-3.188, -9.204, -2.917], [1.594, -6.443, -2.917], [0.0, -3.682, -2.917], [0.0, -9.204, -2.917], [-1.594, -6.443, -2.917], [-3.188, -3.682, -2.917], [-4.783, -0.92, -2.917], [-1.594, -0.92, -2.917], [-1.594, -8.284, -2.277], [-3.188, -5.522, -2.277], [-4.783, -2.761, -2.277], [1.594, -8.284, -2.277], [0.0, -5.522, -2.277], [-1.594, -2.761, -2.277], [0.0, -11.045, -2.277], [0.0, 0.0, -2.277], [-1.594, -8.284, -0.32], [-3.188, -5.522, -0.32], [-4.783, -2.761, -0.32], [1.594, -8.284, -0.32], [0.0, -5.522, -0.32], [-1.594, -2.761, -0.32], [0.0, -11.045, -0.32], [0.0, 0.0, -0.32], [-3.188, -9.204, 0.32], [1.594, -6.443, 0.32], [0.0, -3.682, 0.32], [0.0, -9.204, 0.32], [-1.594, -6.443, 0.32], [-3.188, -3.682, 0.32], [-4.783, -0.92, 0.32], [-1.594, -0.92, 0.32], [-3.188, -9.204, 2.277], [1.594, -6.443, 2.277], [0.0, -3.682, 2.277], [0.0, -9.204, 2.277], [-1.594, -6.443, 2.277], [-3.188, -3.682, 2.277], [-4.783, -0.92, 2.277], [-1.594, -0.92, 2.277], [-1.594, -8.284, 2.917], [-3.188, -5.522, 2.917], [-4.783, -2.761, 2.917], [1.594, -8.284, 2.917], [0.0, -5.522, 2.917], [-1.594, -2.761, 2.917], [0.0, -11.045, 2.917], [0.0, 0.0, 2.917], [-1.595, -8.281, 4.864], [-3.191, -5.519, 4.864], [-4.79, -2.756, 4.862], [1.591, -8.28, 4.865], [-0.002, -5.518, 4.863], [-1.601, -2.757, 4.864], [-0.008, -11.04, 4.863], [-0.006, 0.003, 4.865], [-3.19, -9.2, 5.513], [1.591, -6.439, 5.513], [-0.006, -3.677, 5.512], [-0.002, -9.202, 5.518], [-1.595, -6.44, 5.511], [-3.199, -3.676, 5.512], [-4.788, -0.916, 5.517], [-1.605, -0.914, 5.513], [-1.595, -6.439, 7.456], [-3.212, -3.673, 7.455], [-3.19, -9.197, 7.456], [-0.016, -3.676, 7.455], [-1.618, -0.909, 7.456], [-4.795, -0.916, 7.463], [-0.003, -9.201, 7.466], [1.59, -6.436, 7.459], [-3.187, -5.514, 8.097], [-1.614, -2.753, 8.094], [3.171, -11.04, 8.102], [-1.596, -8.278, 8.113], [1.594, -8.277, 8.112], [-0.005, -5.513, 8.114], [-4.808, -2.753, 8.123], [-0.022, -11.038, 8.134], [-1.641, -2.741, 10.025], [-0.046, 0.01, 10.033], [-3.176, -5.496, 10.04], [-1.599, -8.277, 10.059], [1.605, -8.255, 10.058], [-0.009, -5.512, 10.062], [-4.842, -2.75, 10.078], [-0.046, -11.023, 10.095], [1.626, -6.422, 10.732], [-3.213, -3.669, 10.722], [-1.611, -0.921, 10.74], [-3.17, -9.21, 10.751], [-1.587, -6.438, 10.771], [-0.075, -3.668, 10.789], [0.017, -9.174, 10.786], [-4.854, -0.902, 10.814], [-0.007, -1.795, 12.925], [-1.448, -4.283, 12.97], [-1.816, -10.392, 12.998], [-2.872, -6.71, 13.022], [2.035, -9.204, 13.002], [-0.444, -7.953, 13.019], [1.013, -5.56, 13.037], [-2.545, -0.586, 13.066], [-3.892, -3.022, 13.068], [2.596, -11.0, 14.878], [1.492, -7.332, 14.923], [0.471, -3.626, 14.913], [-1.898, -2.403, 14.918], [-2.45, -8.578, 14.934], [-0.9, -6.067, 14.944], [-3.483, -4.894, 14.943], [0.159, -9.744, 14.951], [-4.553, -1.211, 14.942], [2.044, -9.172, 16.826], [-0.069, -1.79, 16.824], [0.98, -5.473, 16.822], [-2.529, -0.564, 16.872], [-1.47, -4.224, 16.882], [-0.413, -7.915, 16.885], [-1.882, -10.401, 16.883], [-4.006, -3.043, 16.877], [-2.951, -6.729, 16.881], [0.114, -9.764, 18.868], [-2.016, -2.387, 18.874], [-0.953, -6.07, 18.868], [-4.537, -1.198, 18.869], [-3.478, -4.877, 18.866], [-2.416, -8.567, 18.874], [2.572, -11.004, 18.923], [0.44, -3.632, 18.92], [1.502, -7.321, 18.912], [-0.09, -1.792, 20.815], [0.969, -5.48, 20.802], [2.03, -9.157, 20.808], [-2.511, -0.54, 20.813], [-1.452, -4.224, 20.804], [-0.388, -7.908, 20.798], [-1.925, -10.414, 20.816], [-4.056, -3.047, 20.812], [-2.991, -6.732, 20.798], [2.563, -10.986, 22.704], [0.434, -3.651, 22.697], [1.494, -7.318, 22.692], [-2.025, -2.396, 22.738], [-0.971, -6.081, 22.735], [0.102, -9.744, 22.746], [-4.543, -1.196, 22.752], [-3.48, -4.892, 22.735], [-2.412, -8.548, 22.743], [-2.548, -0.546, 24.72], [-1.503, -4.257, 24.727], [-0.444, -7.888, 24.758], [-4.0, -3.061, 24.722], [-2.941, -6.721, 24.745], [-1.876, -10.366, 24.732], [-0.094, -1.805, 24.771], [0.959, -5.492, 24.793], [2.029, -9.127, 24.799]]}}], "notes_on_the_results": {"notes": ["the search could add or remove atoms at the chemical potentials given, as if from a reservoir, and the interface energy includes what that gained; had the two crystals been their only source, with pure elements left over, the same cells would give 1.19 J/m², or less if those elements reacted in turn"]}, "run_times": ["structure search with the learned potential PET-MAD, 2 runs (154 to 216 atoms): 795 to 1,295 s each on 16 vCPUs (AMD EPYC).", "r²SCAN relaxation in our DFT code (216 atoms): 381 s on 16 vCPUs (AMD EPYC).", "r²SCAN single point in our DFT code (216 atoms): 1,391 s on 16 vCPUs (AMD EPYC)."]}